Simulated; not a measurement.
{"material": "amorphous Sb₂₈Se₆₂Te₁₀", "nominal_atomic_percent": {"Sb": 28.0, "Se": 62.0, "Te": 10.0}, "how_its_cells_were_made": "A learned potential (a NEP) cooled 6 melts of about 100 atoms (starting temperature 1200 K) at 0.7 K/ps, under 0.3 GPa, and another, PET-MAD, annealed them. VASP, in r²SCAN+rVV10 without spin, then relaxed each glass's atoms and volume at 0 K. The melts were cooled under a load, which was chosen to bring six trial glasses near their measured densities. So fast a quench leaves more disorder than a real glass has, and the composition may really crystallise or unmix.", "cell": "Number 4 of 6. One cell's values scatter about the glass's.", "atoms_in_the_cell": {"Sb": 28, "Se": 62, "Te": 10}, "structure": {"method": "A learned potential's quench, last relaxed in r²SCAN+rVV10 by our DFT code.", "cubic_cell_side_angstrom": 14.64, "positions_angstrom": {"Sb": [[3.25, 5.72, 9.41], [0.25, 4.16, 2.62], [7.4, 7.4, 7.88], [5.65, 11.42, 8.28], [0.76, 2.95, 7.89], [7.32, 10.44, 1.22], [13.11, 8.69, 8.92], [2.72, 14.09, 6.93], [11.37, 11.72, 0.32], [12.36, 11.96, 10.85], [5.02, 6.36, 3.02], [2.03, 8.63, 6.9], [9.98, 8.03, 0.59], [10.23, 4.45, 0.77], [4.12, 12.32, 0.52], [8.09, 0.9, 1.55], [13.0, 6.64, 13.56], [8.5, 7.47, 4.03], [0.5, 8.12, 3.23], [13.9, 11.66, 6.28], [2.57, 1.38, 2.54], [11.58, 2.62, 8.26], [7.38, 3.76, 4.46], [13.33, 0.46, 2.63], [11.0, 3.33, 11.81], [9.57, 14.51, 12.79], [3.74, 10.15, 3.65], [5.84, 0.54, 4.54]], "Se": [[9.73, 7.18, 9.06], [3.77, 0.24, 14.55], [13.26, 12.22, 2.12], [11.79, 0.82, 11.84], [12.56, 8.68, 0.55], [0.79, 3.44, 10.53], [6.78, 8.91, 9.98], [5.77, 4.54, 13.49], [12.76, 4.22, 0.09], [5.18, 4.85, 5.15], [3.1, 1.98, 7.38], [13.82, 8.43, 5.58], [2.3, 8.11, 0.5], [9.06, 3.11, 13.48], [8.58, 9.41, 6.61], [2.55, 7.27, 4.6], [5.96, 2.48, 12.41], [9.73, 10.66, 2.23], [11.66, 8.35, 4.57], [6.09, 8.25, 4.48], [10.64, 14.19, 0.59], [4.82, 11.07, 12.28], [11.92, 6.39, 3.31], [5.49, 4.44, 8.98], [2.4, 3.62, 3.91], [10.5, 6.61, 12.95], [5.96, 2.28, 2.42], [4.05, 8.0, 8.37], [7.0, 11.09, 6.08], [10.65, 14.23, 8.86], [9.14, 9.07, 10.42], [2.15, 13.39, 9.4], [12.13, 9.4, 11.22], [6.73, 12.68, 0.09], [0.43, 7.43, 10.16], [3.08, 10.86, 6.22], [8.27, 9.29, 13.74], [2.94, 14.42, 12.36], [9.48, 3.28, 9.68], [1.9, 5.21, 7.27], [0.76, 2.27, 0.87], [13.97, 12.58, 12.87], [12.11, 13.19, 4.08], [4.51, 8.93, 0.93], [3.68, 4.42, 14.58], [0.91, 14.44, 3.78], [1.3, 10.52, 2.79], [11.41, 11.04, 6.9], [10.12, 2.44, 2.46], [7.51, 5.87, 2.12], [7.62, 12.21, 9.86], [13.5, 2.74, 4.37], [6.78, 2.05, 6.39], [8.13, 14.14, 3.71], [10.06, 12.05, 12.14], [10.29, 1.94, 6.19], [4.35, 12.64, 3.11], [5.3, 13.83, 7.25], [13.87, 14.26, 6.97], [8.87, 5.65, 5.93], [0.08, 10.72, 8.7], [12.34, 4.95, 7.15]], "Te": [[10.29, 13.31, 6.47], [14.53, 14.55, 9.39], [13.68, 5.25, 10.42], [4.54, 2.43, 10.28], [5.08, 13.46, 11.28], [8.23, 0.05, 9.54], [11.22, 4.22, 4.94], [2.61, 10.1, 11.43], [2.35, 6.22, 13.39], [0.76, 10.5, 13.42]]}}, "density": {"method": "The volume that VASP's r²SCAN+rVV10 gave after the learned potential's quench.", "known_error": "It was about 4% under the measured density in 32 chalcogenide glasses and films.", "g_per_cm3": 5.07}, "thermal_conductivity": {"method": "Calculated by the harmonic theory of Allen and Feldman, in r²SCAN+rVV10 without spin, by our plane-wave PAW DFT code. That relaxed the cell's atoms again at its volume, to 0.003 eV/Å, and found its force constants by perturbation theory, at 300 eV and Γ. They were interpolated to 4×4×4 wavevectors, with the long-ranged forces of the Born charges. A mode's diffusivity sums its couplings to the others by the heat flux, and we gave that sum's delta function a Gaussian's standard deviation of 0.32 meV, which is four spacings of the lower half of the modes. The modes have Bose–Einstein statistics, and the structure is frozen at every temperature. Anharmonicity, the long free paths of sound waves, any electrons' heat and a film's interfaces are left out.", "known_error": "It usually reads low, and it failed its check on changes. For about 35 chalcogenide glasses and films at room temperature, it gave a median of about 0.75 of the measured value, and 0.6 to 1.15 for eight in ten. Most bulk selenides read about 0.7, as did Ge₂Sb₂Te₅, the best-measured film, while one laboratory's films and two Te-rich glasses mostly read high. It followed the changes among bulk Ge–Ga–Se glasses, but among like tellurides it did worse than assuming none. Other temperatures are unchecked, and many such glasses soften or crystallise below 600 K.", "cautions": ["Some of these results are doubtful; see the notes after them."], "at_300_k_w_per_m_k": 0.167, "along_x_y_and_z_at_300_k_w_per_m_k": [0.16, 0.185, 0.157], "by_temperature_w_per_m_k": {"100 K": 0.151, "150 K": 0.16, "200 K": 0.164, "250 K": 0.166, "300 K": 0.167, "400 K": 0.169, "500 K": 0.169, "600 K": 0.169}, "notes_on_the_results": {"cautions": ["In this cell, some interpolated modes away from Γ are imaginary, and are left out."]}}, "run_times": ["r²SCAN+rVV10 relaxation, perturbation theory with a field and Allen–Feldman sums in our DFT code (100 atoms): 1,494 s on 16 vCPUs (AMD EPYC)."]}